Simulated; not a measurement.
{"title": "A matched pair for the selective deposition of HfO₂: HfCl₄, with ethanedithiol as the inhibitor, on Ru(0001) and on HfO₂", "precursor": "HfCl₄ [hafnium tetrachloride]", "inhibitor": "ethanedithiol [1,2-ethanedithiol]", "series": ["Selective deposition: HfCl₄ [hafnium tetrachloride], after each inhibitor, on two surfaces. The first is bare Ru(0001), and the second is amorphous HfO₂ with 6.7 OH per nm²"], "method": "Plane-wave PAW DFT, on periodic slabs. Learned potentials quenched any glass and proposed the poses and paths, and r²SCAN+rVV10 refined the lowest, so it gives the structures, bond lengths and charges. The other functionals' energies are single points on those structures, with hybrids only where the slab has a gap. A lower pose or path may exist, and only a few sorts of first reaction were searched. On a layer those were up to three sorts at what is left of the surface, and one attack on the inhibitor.", "known_errors": "Such calculations failed our test of whether they predict a measured selectivity. A kinetic rule, which we fixed beforehand, turned their energies into a call of growth on one surface, on the other, or with no selectivity. It was right for 22 of 50 published cases (44%), where always saying “no selectivity” is right for 25. Of the 25 selective cases it got 6 and had 3 backwards, and it called 9 of the other 25 selective. Where all the functionals agreed it was right for 19 of 38. On 24 further cases it got 11, as does that same guess. This tests the slabs, the energies and that rule together, and says nothing of any one energy's accuracy. The simpler comparisons of rates that are given here weren't tested themselves, and neither they nor the methods' agreement should be read as a forecast of whether or where a film grows. Each surface is one small, ideal patch, which is taken to stay as it is. A rate is that of the most reactive site that was found, however scarce, so a face with few such sites can seem as reactive as one with many. Steps, grain boundaries, dirt, later reactions, the precursor's decomposition in the gas and the growth of nuclei are left out, so a ratio of first steps' rates isn't a film's selectivity. This method's transition states missed our check against measurements: r²SCAN+rVV10 put 18 of 19, mostly of small molecules on silicon and metals, lower against the gas than experiments do, and was off by 0.38 eV on average (76% of their mean size, or 3.7 decades in a rate at 250 °C), and rev-vdW-DF2 by 0.30 eV (59%). A second check judged r²SCAN+rVV10's mean errors by pass marks that we fixed beforehand. Its measurements are mostly of small molecules, and its desorptions mostly of weakly bound ones, near 200 K. The 55 free-energy barriers to desorption from metals were 22% off, mostly too high, which passes, but is no better than guessing one value for all (rev-vdW-DF2 was 30% off, mostly too low, and misses). Without Au and Ag r²SCAN+rVV10's error is 32%, which would miss. The 31 on bare oxides and graphite were 18% off, which passes (rev-vdW-DF2 was 29% off, and misses). The 20 prefactors of desorption were 1.5 decades off, mostly too high, which only just passes, but is no better than guessing one value for all. The 16 free-energy barriers to a first reaction on metals were 26% off, mostly too low, which misses (rev-vdW-DF2 was 26% off, mostly too low, and misses). The 14 free-energy barriers to a layer's decomposition on metals were 51% off, mostly too high, which misses, and is no better than guessing one value for all (rev-vdW-DF2 was 50% off, and misses). The worst was four times too high, in a perfect layer that left its fragments no free site, and 3 more layers gave no value. The 10 chances that a precursor reacts at a collision were 4.2 decades off, too high in 8, which misses, and is no better than guessing one value for all (rev-vdW-DF2 was 4.0 decades off, too high in 8, and misses). About half of those references are our estimates from the dose that saturates a face, whereas the calculation is for its best site. The 12 chances that H₂ or CH₄ reacts at a collision with a metal were 1.6 decades off, too high in 12, which passes (rev-vdW-DF2 was 1.0 decades off, too high in 10, and passes). The 43 full layers' densities were 27% off, which misses. On metals the outcome was right for 42 of 43 molecules that react on heating, and 18 of 27 that leave whole, which misses. Another 5 of its slowest cases hadn't ended. No rate was checked for a precursor of Mo, Ru or Hf, on a native oxide, or for any precursor on a layer.", "definitions": "Energies are electronic ones, in eV, with no zero-point term. A binding energy, a top and a reaction energy count from the surface and the molecule apart, and are negative where they lie lower. A reaction's top is its highest saddle, or what stands in for one, and its products may lie higher still. Its barrier is that top above the whole molecule's bound state, as it's given. No barrier was searched between that state and the gas or a path's start, so the desorption barrier is taken as the binding's size. A reaction's values are those of the site where its path was followed, and its product may lie lower at another. A table of the fastest reaction's rates takes each method's own fastest at each temperature. But on a layer each reaction's way in from the gas was followed too, and gives the top where it's the harder step. A layer's loss counts from the intact layer, with any co-reactant apart. It's that of one of the better-held molecules, so a weaker one may go sooner, and the last ones later. A method that has no value for it is given r²SCAN+rVV10's in the fates. Those and the uptakes are a freshly dosed layer's, before any co-reactant. A star marks what is bound to the surface, and ·H a molecule or ligand that has taken up a hydrogen.", "rates": {"about": "Rates are by transition-state theory, from each named method's energies on r²SCAN+rVV10's structures, with a value for each temperature. The spread is the range of the methods' logarithms. rev-vdW-DF2 and optB88-vdW are close kin, so their agreement shows little. Gases are ideal, with their translation, rigid rotation, symmetry number and spin. Calculated vibrations are r²SCAN+rVV10's harmonic ones, of the whole molecule and of the surface's light atoms that it engages. A small imaginary one counts as real, and any under 50 cm⁻¹ is raised to that. Vibrations from the clean face are r²SCAN+rVV10's harmonic ones for the same sort of state without the inhibitor, so they leave out any entropy that crowding takes. Estimated vibrations come from a rule of ours, which turns a gas's rigid motions into soft vibrations and is fitted to calculated ones, so their prefactors are only typical ones. On 919 calculated states, most of them outside that fit, it misses the free energy's thermal part by 12% on average (about 13-fold in a rate at 280 °C), and by far more with bulky ligands, so it's shifted to match a like calculated state where there is one. Every site is taken to cover 0.2 nm², to match the calculated one, to ignore its neighbours and to trap each molecule that strikes it while it's empty. Desorption follows from that by detailed balance. “At once” marks a constant over kT/h, about 10¹³ s⁻¹, where this theory fails and no spread is given. A reaction's rate is how fast an unreacted site is converted for good, if that were its only reaction. A product can fall back until its by-product leaves, or until a further step uses it up, which is assumed to take a second. Only the time that a site spends unreacted is counted, so a rate can exceed that step's. A reaction with no barrier, whose product lies below the bound molecule, is taken straight from the gas, with no wait as that molecule, so its rate is an upper limit. A layer's group that leaves as a molecule counts as lost only once it's in the gas. An H atom that splits off an arriving molecule on a metal is assumed not to return. The rate includes the wait for a molecule, so it can't exceed the collisions, and methods that all reach that limit may still differ on the barrier. Tunnelling, other conformers and a weakly bound molecule's free gliding are left out, so the spread isn't the whole error. These are single steps on an ideal face, and not rates of growth.", "celsius": [150, 250, 350], "pressures_Pa": {"precursor": 10, "inhibitor": 100}}, "surfaces": {"Ru(0001)": {"is": "bare Ru(0001)", "work_function_eV": {"r²SCAN+rVV10": 5.15}}, "HfO₂": {"is": "amorphous HfO₂ with 6.7 OH per nm²", "note": "This is one patch of 1.2 nm² of one glass, whose sites differ from each other and from other patches'.", "slab's_band_edges_from_the_vacuum_eV": {"r²SCAN+rVV10": {"highest_filled": -5.69, "lowest_empty": -1.4}, "HSE06-D3(BJ)": {"highest_filled": -6.39, "lowest_empty": -1.07}}}}, "precursor_on_the_clean_surfaces": {"Ru(0001)": {"cell": "1.01 nm², 64 atoms before the gas, 3×3 k-points and 510 eV", "whole_molecule": {"held_by": "4 bonds between its Hf and the face's Ru and 3 bonds between its Cl and the face's Ru", "shortest_distances_Å": {"its Hf to the face's Ru": 2.54, "its Cl to the face's Ru": 2.45}, "its_most_stretched_bond": "Hf–Cl, by 10%", "bader_charge_of_the_bound_molecule_e": -0.32, "binding_energy_eV": {"r²SCAN+rVV10": -2.91, "rev-vdW-DF2": -2.4, "optB88-vdW": -2.38, "spread": "0.53 eV (18%)"}, "vibrations": "calculated", "desorption": {"log10_prefactor_per_second_at_250_C": 17.1, "log10_rate_constant_per_second": {"r²SCAN+rVV10": [-16.3, -9.9, -5.6], "rev-vdW-DF2": [-10.2, -5.0, -1.4], "optB88-vdW": [-9.9, -4.7, -1.2], "spread": [6.4, 5.2]}}}, "fastest_reaction_by_r²SCAN+rVV10_at_250_C": {"equation": "HfCl₄ → HfCl₃* + Cl*", "doubts": ["Some of these results are doubtful; see the notes after them."], "sort": "scission of its Hf–Cl bond", "lengths_at_its_top_Å": {"Hf–Cl, parting": 4.21}, "bader_charge_of_the_gas's_atoms_at_its_end_e": -0.28, "reaction_energy_eV": {"r²SCAN+rVV10": -2.92, "rev-vdW-DF2": -2.41, "optB88-vdW": -2.32, "spread": "0.60 eV (21%)"}, "vibrations": "calculated", "log10_prefactor_per_second_at_250_C": 12.7, "notes_on_the_results": {"doubts": ["By r²SCAN+rVV10 at 250 °C its product mostly falls back, so its rate rests on the assumed further step, and would be higher if that is quicker, as when its parts move apart on the metal or one of them desorbs.", "Its saddle is very loose, or another motion's."]}}}, "HfO₂": {"cell": "1.19 nm², 105 atoms before the gas, 1×1 k-points and 540 eV", "whole_molecule": {"held_by": "2 bonds between its Hf and the face's O, 1 bond between its Cl and the face's Hf and 2 hydrogen bonds between its Cl and the face's H", "shortest_distances_Å": {"its Hf to the face's O": 2.13, "its Cl to the face's Hf": 2.75, "its Cl to the face's H": 2.24}, "its_most_stretched_bond": "Hf–Cl, by 9%", "bader_charge_of_the_bound_molecule_e": -0.12, "binding_energy_eV": {"r²SCAN+rVV10": -2.85, "rev-vdW-DF2": -2.36, "optB88-vdW": -2.59, "HSE06-D3(BJ)": -3.03, "ωB97M-V": -3.01, "spread": "0.67 eV (24%)"}, "vibrations": "calculated", "desorption": {"log10_prefactor_per_second_at_250_C": 17.6, "log10_rate_constant_per_second": {"r²SCAN+rVV10": [-15.0, -8.7, -4.5], "rev-vdW-DF2": [-9.2, -4.1, -0.6], "optB88-vdW": [-11.9, -6.3, -2.5], "HSE06-D3(BJ)": [-17.2, -10.5, -6.0], "ωB97M-V": [-16.9, -10.3, -5.9], "spread": [8.0, 6.4, 5.4]}}}, "fastest_reaction_by_r²SCAN+rVV10_at_250_C": {"equation": "O–H* + HfCl₄ → O–HfCl₃* + HCl", "sort": "exchange of its Cl with the face's O–H", "lengths_at_its_top_Å": {"O–H, parting": 1.39, "H–Cl, forming": 1.43, "Hf–O, forming": 1.88}, "reaction_energy_with_the_by_product_in_the_gas_eV": {"r²SCAN+rVV10": -1.53, "rev-vdW-DF2": -1.23, "optB88-vdW": -1.38, "HSE06-D3(BJ)": -1.68, "ωB97M-V": -1.65, "spread": "0.45 eV (29%)"}, "desorption_barrier_of_the_by_product_eV": {"r²SCAN+rVV10": 0.39, "rev-vdW-DF2": 0.37, "optB88-vdW": 0.41, "HSE06-D3(BJ)": 0.42, "ωB97M-V": 0.34, "spread": "0.08 eV (21%)"}, "vibrations": "calculated", "log10_prefactor_per_second_at_250_C": 12.5}, "other_reactions": [{"equation": "HfCl₄ → HfCl₃* + Cl*", "r²SCAN+rVV10": {"reaction_energy_eV": -2.65}, "notes_on_the_results": {"doubts": ["At 250 °C its product mostly falls back."]}}]}}, "inhibitor_on_the_clean_surfaces": {"Ru(0001)": {"cell": "1.01 nm², 64 atoms before the gas, 3×3 k-points and 510 eV", "whole_molecule": {"held_by": "4 bonds between its S and the face's Ru", "shortest_distances_Å": {"its S to the face's Ru": 2.27}, "its_most_stretched_bond": "C–S, by 4%", "bader_charge_of_the_bound_molecule_e": -0.1, "binding_energy_eV": {"r²SCAN+rVV10": -2.97, "rev-vdW-DF2": -2.58, "optB88-vdW": -2.36, "spread": "0.61 eV (21%)"}, "vibrations": "calculated", "desorption": {"log10_prefactor_per_second_at_250_C": 19.2, "log10_rate_constant_per_second": {"r²SCAN+rVV10": [-15.3, -8.7, -4.3], "rev-vdW-DF2": [-10.7, -5.0, -1.1], "optB88-vdW": [-8.1, -2.9, 0.7], "spread": [7.2, 5.8, 5.0]}}}, "fastest_reaction_by_r²SCAN+rVV10_at_250_C": {"equation": "ethanedithiol → C₂H₅S₂* + H*, by S–H scission", "doubts": ["Some of these results are doubtful; see the notes after them."], "sort": "scission of its S–H bond", "bader_charge_of_the_gas's_atoms_at_its_end_e": -0.63, "reaction_energy_eV": {"rev-vdW-DF2": -3.91, "optB88-vdW": -3.63}, "vibrations": "calculated", "notes_on_the_results": {"doubts": ["No barrier was found on the path to its product, so its rate is an upper limit.", "Its reaction energy is that of a lower form of the product, to which no way was calculated."]}}, "other_reactions": [{"equation": "ethanedithiol → C₂H₅S₂* + H*, by C–H scission", "doubts": ["Some of these results are doubtful; see the notes after them."], "r²SCAN+rVV10": {"reaction_energy_eV": -3.56}, "notes_on_the_results": {"doubts": ["Its reaction energy is that of a lower form of the product, to which no way was calculated."]}}]}, "HfO₂": {"cell": "1.19 nm², 105 atoms before the gas, 1×1 k-points and 540 eV", "whole_molecule": {"held_by": "1 bond between its S and the face's Hf, 1 hydrogen bond between its S and the face's H and 1 hydrogen bond between its H and the face's O", "shortest_distances_Å": {"its S to the face's Hf": 2.93, "its S to the face's H": 2.33, "its H to the face's O": 2.0}, "bader_charge_of_the_bound_molecule_e": 0.05, "binding_energy_eV": {"r²SCAN+rVV10": -1.2, "rev-vdW-DF2": -1.08, "optB88-vdW": -1.27, "HSE06-D3(BJ)": -1.38, "ωB97M-V": -1.21, "spread": "0.30 eV (25%)"}, "vibrations": "calculated", "desorption": {"log10_prefactor_per_second_at_250_C": 17.3, "log10_rate_constant_per_second": {"r²SCAN+rVV10": [6.9, 8.5], "rev-vdW-DF2": [5.8, 8.0, 9.5], "optB88-vdW": [3.5, 6.1, 7.9], "HSE06-D3(BJ)": [2.2, 5.1, 7.0], "ωB97M-V": [4.2, 6.8, 8.4]}}}, "fastest_reaction_by_r²SCAN+rVV10_at_250_C": {"equation": "OH* + ethanedithiol → C₂H₅S₂* + H₂O", "sort": "condensation of its S–H with the face's O–H group", "lengths_at_its_top_Å": {"S–H, parting": 1.6, "H–O, forming": 1.26, "Hf–S, forming": 2.77}, "reaction_energy_with_the_by_product_in_the_gas_eV": {"r²SCAN+rVV10": -0.25, "rev-vdW-DF2": -0.18, "optB88-vdW": -0.25, "HSE06-D3(BJ)": -0.46, "ωB97M-V": -0.25, "spread": "0.28 eV (112%)"}, "vibrations": "calculated", "log10_prefactor_per_second_at_250_C": 12.5, "notes_on_the_results": {"doubts": ["A path with a saddle 0.20 eV lower was passed over, for its poorer product or its other stages."]}}, "other_reactions": [{"equation": "ethanedithiol → C₂H₅S₂* + H*, by S–H scission", "r²SCAN+rVV10": {"reaction_energy_eV": -0.93}, "notes_on_the_results": {"doubts": ["At 250 °C its product mostly falls back."]}}]}}, "inhibitor_layers": {"Ru(0001)": {"form": "a layer of C₂H₅S₂ from ethanedithiol, held by S–Ru bonds (ethanedithiol → C₂H₅S₂* + ½ H₂)", "molecules_in_the_cell": 5, "molecules_per_nm2": 3.2, "height_Å": 4.2, "bonds_to_the_face": {"S–Ru": {"for_each_molecule": 4.8, "mean_Å": 2.37}}, "share_of_the_face_hidden_from_above": 0.84, "widest_opening_from_above_Å": 1.9, "widest_opening_with_one_missing_Å": 4.2, "energy_of_adding_the_first_eV": {"r²SCAN+rVV10": -3.82, "rev-vdW-DF2": -3.45, "optB88-vdW": -3.25, "spread": "0.57 eV (15%)"}, "loss_by_heat": {"equation": "C₂H₅S₂* → C₂H₄ + HS* + S*", "doubts": ["Some of these results are doubtful; see the notes after them."], "reaction_energy_eV": {"r²SCAN+rVV10": -1.34, "rev-vdW-DF2": -1.4, "optB88-vdW": -1.56, "spread": "0.22 eV (16%)"}, "vibrations": "calculated and estimated", "log10_rate_of_crossing_its_top_per_molecule_per_second": {"r²SCAN+rVV10": [10.9, 11.4, 11.8], "rev-vdW-DF2": [12.2, 12.4, 12.6], "optB88-vdW": [12.6, 12.7, 12.8], "spread": [1.7, 1.3, 1.0]}, "notes_on_the_results": {"doubts": ["Bonds other than its own changed too, and the energies include that.", "In C₂H₅S₂* → C₂H₄ + HS* + S* nothing was followed to the gas. Its products lie where the path ended, which may be far above their lowest places. So the molecule may decompose nearly as fast as it crosses that top.", "Its molecules also rest on the face by a fully bonded N, O or S. Scissions at that atom weren't searched, so the layer may go far sooner than this."]}}}, "HfO₂": {"form": "a layer of C₂H₅S₂ from ethanedithiol, held by S–Hf bonds, in place of some of the face's OH (ethanedithiol + OH* → C₂H₅S₂* + H₂O)", "molecules_in_the_cell": 4, "molecules_per_nm2": 3.3, "height_Å": 2.9, "bonds_to_the_face": {"S–Hf": {"for_each_molecule": 2.0, "mean_Å": 2.66}}, "share_of_the_face_hidden_from_above": 0.84, "widest_opening_from_above_Å": 2.3, "widest_opening_with_one_missing_Å": 4.2, "face's_protons_left_in_the_cell": {"O–H": 5}, "energy_of_adding_the_first_eV": {"r²SCAN+rVV10": -0.24, "rev-vdW-DF2": -0.18, "optB88-vdW": -0.26, "HSE06-D3(BJ)": -0.46, "ωB97M-V": -0.26, "spread": "0.28 eV (117%)"}, "loss_by_heat": {"equation": "C₂H₅S₂* + H* → ethanedithiol", "doubts": ["Some of these results are doubtful; see the notes after them."], "note": "In r²SCAN+rVV10 its top is crossed far faster than this, and the rate is set by the escape of what leaves.", "reaction_energy_with_the_by_product_adsorbed_eV": {"r²SCAN+rVV10": 0.65, "rev-vdW-DF2": 0.56, "HSE06-D3(BJ)": 0.72, "ωB97M-V": 0.58}, "reaction_energy_with_the_by_product_in_the_gas_eV": {"r²SCAN+rVV10": 1.84, "rev-vdW-DF2": 1.61, "optB88-vdW": 1.76, "HSE06-D3(BJ)": 2.08, "ωB97M-V": 1.84, "spread": "0.47 eV (26%)"}, "vibrations": "calculated", "log10_rate_per_molecule_per_second": {"r²SCAN+rVV10": [-2.0, 1.8], "rev-vdW-DF2": [0.7, 4.0, 6.3], "optB88-vdW": [-1.0, 2.6, 5.1], "HSE06-D3(BJ)": [-5.0, -0.5, 2.4], "ωB97M-V": [-2.0, 1.9]}, "notes_on_the_results": {"doubts": ["The layer is crowded, in that its weakest molecule gains 0.5 eV less than a lone one in r²SCAN+rVV10. Any one molecule's loss can relieve that, so a fast loss may only thin the layer."]}}, "notes_on_the_results": {"doubts": ["At 200 °C, with the inhibitor at 100 Pa and what it gives off at 0.1 Pa, this layer's free energy is about 0.3 eV a cell above that of a layer of 3 molecules, by r²SCAN+rVV10 and a lone molecule's thermal terms. So it would fill only with more of the inhibitor, or less of that gas."]}}}, "precursor_on_a_full_layer": {"HfO₂": {"note": "These take the layer as given, though r²SCAN+rVV10 doesn't show it to stay at 250 or 350 °C.", "cell": "1.19 nm², with 133 atoms in the slab and its layer, 1×1 k-points and a cutoff of 540 eV", "whole_molecule": {"held_by": "bonding of its Hf to an inhibitor's S", "shortest_distances_Å": {"its Hf to an inhibitor's S": 2.79}, "height_of_its_Hf_above_the_undisturbed_layer's_highest_heavy_atom_Å": 0.9, "bader_charge_of_the_bound_molecule_e": -0.16, "binding_energy_eV": {"r²SCAN+rVV10": -1.14, "rev-vdW-DF2": -1.0, "optB88-vdW": -1.2, "HSE06-D3(BJ)": -1.27, "ωB97M-V": -1.26, "spread": "0.27 eV (24%)"}, "vibrations": "estimated", "desorption": {"log10_prefactor_per_second_at_250_C": 18.2, "log10_rate_constant_per_second": {"r²SCAN+rVV10": [4.8, 7.4, 9.1], "rev-vdW-DF2": [6.5, 8.8, 10.3], "optB88-vdW": [4.0, 6.8, 8.6], "HSE06-D3(BJ)": [3.2, 6.1, 8.0], "ωB97M-V": [3.3, 6.2, 8.1], "spread": [3.3, 2.7, 2.3]}}}, "fastest_reaction_by_r²SCAN+rVV10_at_250_C": {"equation": "[C₂H₅S₂]* + HfCl₄ → Cl* + [C₂H₅S₂]HfCl₃, where the inhibitor's group is in square brackets", "doubts": ["Some of these results are doubtful; see the notes after them."], "sort": "an attack at the S that anchors the inhibitor, with a ligand going to the face's Hf", "lengths_at_its_top_Å": {"Hf–Cl, parting": 2.52, "Hf–S, forming": 3.57, "Cl–Hf, forming": 3.37}, "reaction_energy_with_the_by_product_in_the_gas_eV": {"r²SCAN+rVV10": -0.01, "rev-vdW-DF2": -0.01, "optB88-vdW": 0.07, "HSE06-D3(BJ)": 0.16, "ωB97M-V": 0.05, "spread": "0.17 eV"}, "desorption_barrier_of_the_by_product_eV": {"r²SCAN+rVV10": 1.2, "rev-vdW-DF2": 1.02, "optB88-vdW": 1.28, "HSE06-D3(BJ)": 1.6, "ωB97M-V": 1.48, "spread": "0.58 eV (48%)"}, "vibrations": "estimated", "log10_prefactor_per_second_at_250_C": 13.1, "notes_on_the_results": {"doubts": ["Its saddle wasn't followed down to the reactants and the products.", "Its saddle is so flat that the precursor's and the reacting atoms' vibrations show no unstable mode, so it may be only a shoulder."]}}, "other_reactions": [{"equation": "O–H* + HfCl₄ → O–HfCl₃* + HCl", "doubts": ["Some of these results are doubtful; see the notes after them."], "r²SCAN+rVV10": {"reaction_energy_with_the_by_product_in_the_gas_eV": -0.56}, "notes_on_the_results": {"doubts": ["Its saddle wasn't followed down to the reactants and the products."]}}, {"equation": "HfCl₄ → HfCl₃* + Cl*", "notes_on_the_results": {"doubts": ["At 250 °C its product mostly falls back."]}}]}}, "precursor_on_a_layer_with_one_molecule_missing": {"Ru(0001)": {"note": "These take the layer as given, though r²SCAN+rVV10 doesn't show it to stay at 150 or 250 or 350 °C.", "cell": "1.57 nm², with 136 atoms in the slab and its layer, 2×2 k-points and a cutoff of 510 eV", "not_searched": ["No further reaction was searched, since in the learned potential the precursor reacts freely with the face itself."], "whole_molecule": {"held_by": "bonding of its Hf to the face's Ru, bonding of its Cl to the face's Ru and hydrogen bonding of its Cl to an inhibitor's H", "shortest_distances_Å": {"its Cl to the face's Ru": 2.53, "its Hf to the face's Ru": 2.62}, "height_of_its_Hf_above_the_undisturbed_layer's_highest_heavy_atom_Å": -1.0, "binding_energy_eV": {"r²SCAN+rVV10": -2.9, "rev-vdW-DF2": -2.48, "optB88-vdW": -2.55, "spread": "0.42 eV (14%)"}, "vibrations": "estimated", "desorption": {"log10_prefactor_per_second_at_250_C": 17.6, "log10_rate_constant_per_second": {"r²SCAN+rVV10": [-16.2, -9.7, -5.3], "rev-vdW-DF2": [-11.2, -5.7, -2.0], "optB88-vdW": [-12.1, -6.4, -2.5], "spread": [5.0, 4.0, 3.3]}}}}, "HfO₂": {"note": "These take the layer as given, though r²SCAN+rVV10 doesn't show it to stay at 250 or 350 °C.", "cell": "1.19 nm², with 126 atoms in the slab and its layer, 1×1 k-points and a cutoff of 540 eV", "whole_molecule": {"held_by": "bonding of its Hf to an inhibitor's S, bonding of its Hf to the face's O, bonding of its Cl to the face's Hf and hydrogen bonding of its Cl to the face's H", "shortest_distances_Å": {"its Cl to the face's Hf": 2.79, "its Hf to the face's O": 2.29, "its Hf to an inhibitor's S": 2.68}, "height_of_its_Hf_above_the_undisturbed_layer's_highest_heavy_atom_Å": -0.3, "bader_charge_of_the_bound_molecule_e": -0.14, "binding_energy_eV": {"r²SCAN+rVV10": -1.29, "rev-vdW-DF2": -1.07, "optB88-vdW": -1.32, "HSE06-D3(BJ)": -1.54, "ωB97M-V": -1.55, "spread": "0.48 eV (37%)"}, "vibrations": "estimated", "desorption": {"log10_prefactor_per_second_at_250_C": 17.7, "log10_rate_constant_per_second": {"r²SCAN+rVV10": [2.1, 5.1, 7.1], "rev-vdW-DF2": [4.7, 7.2, 8.9], "optB88-vdW": [1.7, 4.8, 6.8], "HSE06-D3(BJ)": [-0.9, 2.6, 5.0], "ωB97M-V": [-1.0, 2.6, 5.0], "spread": [5.7, 3.9]}}}, "fastest_reaction_by_r²SCAN+rVV10_at_250_C": {"equation": "O–H* + HfCl₄ → O–HfCl₃* + HCl", "doubts": ["Some of these results are doubtful; see the notes after them."], "sort": "exchange of its Cl with the face's O–H", "lengths_at_its_top_Å": {"O–H, parting": 1.42, "H–Cl, forming": 1.44, "Hf–O, forming": 2.16}, "reaction_energy_with_the_by_product_in_the_gas_eV": {"r²SCAN+rVV10": -0.53, "rev-vdW-DF2": -0.47, "optB88-vdW": -0.65, "HSE06-D3(BJ)": -0.82, "ωB97M-V": -0.72, "spread": "0.35 eV (66%)"}, "vibrations": "calculated and from the clean face and estimated", "log10_prefactor_per_second_at_250_C": 13.1, "notes_on_the_results": {"doubts": ["Its saddle wasn't followed down to the reactants and the products.", "In the learned potential its products didn't keep the equation's bonds while they lay together on the surface, so only their energy apart is given."]}}, "other_reactions": [{"equation": "[C₂H₄S₂]H* + HfCl₄ → [C₂H₄S₂]HfCl₃* + HCl, where the inhibitor's group is in square brackets", "r²SCAN+rVV10": {"reaction_energy_with_the_by_product_in_the_gas_eV": -0.07}}]}}, "comparison": {"about": "These are calculated steps on ideal slabs, and no forecast of whether or where a film grows, even where the methods agree. A rule that we built on such steps called 22 of 50 published cases of selective deposition rightly (44%), where always saying “no selectivity” gets 25. What follows comes from the same states as the rates above. The precursor's uptake is how often an empty site gains it for at least a second. Where the bound molecule stays that long, every collision is assumed to count, less any that a calculated saddle before that state turns back. Otherwise it's the collisions times the chance of its likeliest reaction that leaves its central atom there. It has a range where a product can fall back or carry that atom off, or where the whole molecule, if it ignored its neighbours, would fill most sites but leaves within a second, as the further step that uses that state up takes a second or no time. Where r²SCAN+rVV10 has a by-product leave within that second, its calculated exit is the further step, and gives no range. By our own criterion the inhibitor stays where a lone molecule takes the layer's form within 100 s at 100 Pa, and then can't return to the gas within a second. A form that loses an H to a metal, or an acidic one to a bare metallic nitride's N or a metal's adsorbed O (whose hop to the metal is assumed), stays instead unless it's over 0.2 eV uphill in free energy, with that H adsorbed or gone as H₂ at 0.1 Pa, and always where we lack the H's energy. The layer is then taken to be complete, unless heat removes one of its molecules, or takes one over the top of a scission on a metal (other than a β hydrogen's), within a second, which may only thin it, and the precursor then has no rate. Nor has it where a form that wouldn't last crosses such a top, or loses one of two fragments other than H, sooner than it returns to the gas. Otherwise, where no form stays the surface is taken to be clean, though a few molecules may still break there, and where only another form does, whose layer wasn't calculated, the precursor has no rate. A layer is full by our own cut-off on what a further molecule gains, and a missing molecule's site is as it was before the inhibitor came. Further bonds, cross-links and reactions of a molecule's leftover ligands are left out, and only a few sorts of loss were searched. A form that has given off a by-product is assumed not to return, though on a hydroxylated oxide it might, by taking a neighbouring OH's proton.", "the_inhibitor's_fate": {"Ru(0001)": {"note": "These leave out a possible way of decomposing, which wasn't searched.", "r²SCAN+rVV10": ["thins or decomposes", "thins or decomposes", "thins or decomposes"], "rev-vdW-DF2": ["thins or decomposes", "thins or decomposes", "thins or decomposes"], "optB88-vdW": ["thins or decomposes", "thins or decomposes", "thins or decomposes"]}, "HfO₂": {"rev-vdW-DF2": ["thins or decomposes", "thins or decomposes", "thins or decomposes"], "optB88-vdW": ["stays", "thins or decomposes", "thins or decomposes"], "ωB97M-V": ["stays but may not fill its layer", "thins or decomposes", "thins or decomposes"]}}, "log10_of_the_precursor's_uptake_on_Ru(0001)_over_that_on_HfO₂": {"without the inhibitor": {"r²SCAN+rVV10": [0.0, 0.0, 0.0], "rev-vdW-DF2": [0.0, 0.0, 0.0], "optB88-vdW": [0.0, 0.0, 0.0], "spread": [0.0, 0.0, 0.0]}}, "at_250_C": {"the inhibitor": "By r²SCAN+rVV10, on Ru(0001) the inhibitor thins or decomposes, and on HfO₂ it thins or decomposes. On Ru(0001) heat breaks up a better-held molecule of the layer in very roughly 10^-11 s (C₂H₅S₂* → C₂H₄ + HS* + S*, -1.3 eV), though its fragments may rejoin. What that leaves can differ from the calculated gap. On HfO₂ heat removes a better-held molecule of the layer in about 10^-2 s (C₂H₅S₂* + H* → ethanedithiol, +1.8 eV), which may only thin it, as it's crowded. What that leaves can differ from the calculated gap. By HSE06-D3(BJ), on HfO₂ it stays.", "without the inhibitor": "By r²SCAN+rVV10, on Ru(0001) the precursor binds by 2.9 eV and stays, and is assumed to be taken up at every collision, which is an upper limit, as any barrier on its way in is left out. On HfO₂ the precursor binds by 2.8 eV and stays, and is assumed to be taken up at every collision, which is an upper limit, as any barrier on its way in is left out. Its calculated uptake is within tenfold on the two by all 3 methods. It's over 1 s⁻¹ on both by all 3 methods."}}}